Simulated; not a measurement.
{"formula": "C17H10BrNO3", "space_group": "P-1", "property": "spin–orbit splittings at the band edges", "method": {"name": "r²SCAN with spin–orbit coupling", "program": "dft", "known_error": "In our tests on 11 semiconductors with no atom heavier than tellurium, r²SCAN's split-off energies were typically 5% under the measured ones (in Carrier and Wei, arXiv:cond-mat/0403409), while its gaps are usually too narrow, and its spin splittings have had only one test against measurement (Sakano et al., arXiv:1205.3005)."}, "notes": ["The bands, and so the gap, were made self-consistent with spin–orbit coupling, with no atom moved.", "The crystal has an inversion, which with time reversal keeps every level twofold, so no band's spins are split.", "Coordinates of k are in the reciprocal axes of the conventional cell.", "The remaining notes are on the crystal's structure and ground state.", "In a crystal of molecules, the gap in r²SCAN+rVV10 was typically 35 to 45% narrower than by G₀W₀ in our tests."], "structure": {"cell": {"a": 7.357, "b": 7.705, "c": 11.877, "alpha": 97.73, "beta": 93.63, "gamma": 101.77}, "sites": [["C", "2i", -0.0015, 0.2679, 0.1046], ["C", "2i", 0.0154, 0.2515, 0.9883], ["C", "2i", 0.0957, 0.7901, 0.3581], ["C", "2i", 0.1255, 0.2457, 0.3063], ["C", "2i", 0.1258, 0.2176, 0.1794], ["C", "2i", 0.1613, 0.0963, 0.3665], ["C", "2i", 0.1662, 0.191, 0.945], ["C", "2i", 0.1813, 0.8007, 0.4661], ["C", "2i", 0.2529, 0.1259, 0.4786], ["C", "2i", 0.2649, 0.9689, 0.5288], ["C", "2i", 0.2743, 0.1539, 0.1333], ["C", "2i", 0.2973, 0.1443, 0.0179], ["C", "2i", 0.3343, 0.2992, 0.5396], ["C", "2i", 0.3582, 0.9833, 0.6392], ["C", "2i", 0.4221, 0.3059, 0.6449], ["C", "2i", 0.4039, 0.6091, 0.1877], ["C", "2i", 0.435, 0.1513, 0.6936], ["H", "2i", 0.0287, 0.6607, 0.3099], ["H", "2i", 0.0899, 0.7176, 0.069], ["H", "2i", 0.1748, 0.1758, 0.8536], ["H", "2i", 0.1818, 0.6795, 0.5028], ["H", "2i", 0.2535, 0.5796, 0.1943], ["H", "2i", 0.324, 0.4191, 0.5042], ["H", "2i", 0.3729, 0.1127, 0.1901], ["H", "2i", 0.3652, 0.864, 0.6766], ["H", "2i", 0.4152, 0.0981, 0.9841], ["H", "2i", 0.4402, 0.5474, 0.1064], ["O", "2i", 0.0979, 0.3851, 0.3571], ["O", "2i", 0.4713, 0.7994, 0.201], ["O", "2i", 0.4944, 0.546, 0.2796], ["N", "2i", 0.0892, 0.9347, 0.3078], ["Br", "2i", 0.2133, 0.6497, 0.8434]], "relaxed_in": "r²SCAN+rVV10", "starting_structure": "a measured one from the Crystallography Open Database"}, "values": {"r²SCAN_gap_without_the_coupling_eV": 2.37, "r²SCAN_gap_with_the_coupling_eV": 2.37, "valence_top_at": "zone-boundary point k = (0, 0.5, −0.5)", "conduction_bottom_at": "zone-boundary point k = (0.5, −0.5, 0)", "valence_spin_splitting_meV": 0, "valence_spin_splitting_coefficient_α_eV_Å": 0, "conduction_spin_splitting_meV": 0, "conduction_spin_splitting_coefficient_α_eV_Å": 0}, "ground_state": {"method": "r²SCAN+rVV10", "program": "dft", "energy_above_hull_meV_per_atom": 320, "magnetic_order": "none"}, "notes_on_the_results": {"notes": ["Without the coupling, neither edge is a threefold level that lies clear of the other bands, so no split-off energy is given.", "The remaining notes are on the crystal's structure and ground state.", "Its volume ends 6% smaller than in the measured structure from which it began. The calculation leaves out thermal and zero-point expansion."]}, "run_times": {"this_property": ["r²SCAN single point, 2 runs (64 atoms): 10 s (18 k-points) and 46 s (64 k-points) on 16 vCPUs (Intel Xeon).", "r²SCAN single point with band energies, 3 runs (64 atoms, 18 k-points): from 8 s (bands at 15 k-points) to 54 s (bands at 94 k-points) on 16 vCPUs, summing to 93 s.", "r²SCAN+SOC single point with band energies (64 atoms, 18 k-points, with a search for the band edges over many further k-points): 64 s on 16 vCPUs (Intel Xeon).", "Together these used 57 vCPU-minutes."]}}